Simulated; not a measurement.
{"material": "amorphous Al₀.₆Hf₀.₄O₁.₇ on Si", "family": "amorphous insulators on silicon, germanium and other cubic channels", "design": {"channel": "Si", "host": "Al", "guest": "Hf", "share": 0.4, "nitrogen": 0}, "what": "one periodic stack of amorphous Al₀.₆Hf₀.₄O₁.₇ and Si(001), with two interfaces", "formula": "Al28Hf19O96Si88", "method": "A stack is periodic, with two abrupt interfaces on Si(001), and has no native oxide, interlayer, hydrogen or fixed charge. The insulator has just enough extra anions to take the electrons of the faces' cut bonds. The insulator was melted and quenched between the faces by the learned potential PET-MAD, with every mass set to 25 u, under restraints that keep the channel whole, its back bonds free of anions, the anions apart and the film unpolarised. Then r²SCAN relaxed it for up to about eight steps at one k-point, with the channel's inner planes held, and lined up the two sides by the potentials at their atoms. The insulator's edges are medians over 6 cells of the glass alone, which PET-MAD quenched and r²SCAN relaxed. They are from PBE0 with 1/ε∞ of exact exchange, in one snapshot of PET-MAD's zero-point and 300 K vibrations. The channel's edges are HSE06's at r²SCAN's lattice, with the valence edge raised as spin–orbit coupling raises r²SCAN's. The code is our DFT code, but for the channel's lattice and spin–orbit shift and the glass's ε∞, which are VASP's.", "check_against_measurements": {"summary": "This method failed its check, against internal photoemission from one group on 12 channels and photoemission from seven groups on silicon. Between channels, a change in the insulator's conduction edge over the channel's valence edge was 0.68 eV off (root mean square), where 0.5 was allowed and predicting no change gives 0.70. A change of insulator was 0.69 eV off for electrons, against 0.64, and 0.87 for holes, against 0.92. Without silica, both were about twice as far off as predicting no change. Against internal photoemission, the conduction edges of insulators other than silica lay 0.5 eV too low on silicon, on average, and 0.5 eV too high on germanium. Barriers for holes were 0.7 eV too high on average, and Al₂O₃'s and HfO₂'s on silicon 0.9 to 2.3 eV too high. Nine of the alloy channels weren't compared, SiGe among them. The channel's gap, which the barrier for electrons subtracts, is unchecked, as are the density, the permittivity and the bonds.", "properties": {}}, "caveats": ["The potential feels no long-range field, and it sets where the ions near the interface end up, and so the interface's dipole. Melting eight pairs again in r²SCAN moved their mean barriers by up to 0.7 eV, and the standard errors leave that out.", "A stack has a gap if r²SCAN gives it over 0.3 eV at its one k-point. The others are averaged in, and the mean is unsound if they are the majority.", "By our own rule, a cell is partly crystallised if its cations' strongest Bragg peak is over half a perfect crystal's. Glassy ones have 0.15 to 0.4 of it, and some lie between.", "The hybrid's gaps of these glasses can miss those of real films by about 2 eV either way. Silica's is 9.9 eV against a measured 8.9 (Afanas'ev and Stesmans, 2000)."], "why_null": "On silicon, melts by this potential put the conduction edges of Al₂O₃, AlN and ZrO₂ 0.9 to 1.7 eV below those from internal photoemission, so such melts' barriers are left null where the cations are mostly Al or mostly Zr.", "against_photoemission": "This very pair wasn't compared. In the check's Al₂Hf₂O₇ on Si, the insulator's conduction edge over the channel's valence edge is 0.76 eV below one group's measured value, and the barrier for holes is 1.77 eV above one group's measured value. This design may miss by another amount.", "this_stack": {"electron_barrier_ev": null, "hole_barrier_ev": null, "r2scan_gap_at_one_k_point_ev": 0.848}, "mean_of_all_stacks": {"electron_barrier_ev": null, "hole_barrier_ev": null, "percent_with_a_gap": 100.0}, "partly_crystallised": false, "strongest_bragg_peak_of_the_cations": 0.199, "mean_atom_of_the_channel_faces": {"bonds_to_insulator_anions": 2.0, "bonds_to_insulator_cations": 0.0, "bonds_along_the_face": 0.0, "share_with_under_four_bonds": 0.0}, "largest_force_left_ev_angstrom": 0.108, "quench_ps": 13.8, "structure_from_learned_potential": {"lattice_angstrom": [[10.88, 0.0, 0.0], [0.0, 10.88, 0.0], [0.0, 0.0, 30.686]], "sites_fractional": [["Si", 0.9777, 0.9571, 0.448], ["Si", 0.2645, 0.2769, 0.4447], ["Si", 0.9855, 0.4841, 0.4398], ["Si", 0.2716, 0.7826, 0.4441], ["Si", 0.4783, 0.9922, 0.4502], ["Si", 0.7874, 0.2723, 0.4509], ["Si", 0.484, 0.4744, 0.4515], ["Si", 0.7639, 0.7566, 0.4398], ["Si", 0.1267, 0.3755, 0.3972], ["Si", 0.3743, 0.1295, 0.4022], ["Si", 0.1236, 0.8736, 0.3983], ["Si", 0.3805, 0.625, 0.4053], ["Si", 0.6311, 0.3713, 0.4058], ["Si", 0.881, 0.1201, 0.4054], ["Si", 0.624, 0.8837, 0.4027], ["Si", 0.8764, 0.6238, 0.3956], ["Si", 0.0003, 0.2448, 0.3561], ["Si", 0.2503, 0.0043, 0.3558], ["Si", 0.0026, 0.7488, 0.3533], ["Si", 0.2538, 0.5056, 0.3562], ["Si", 0.5035, 0.2509, 0.3575], ["Si", 0.7507, 0.0047, 0.3572], ["Si", 0.5019, 0.7517, 0.3576], ["Si", 0.7455, 0.497, 0.3556], ["Si", 0.125, 0.125, 0.3102], ["Si", 0.375, 0.375, 0.3102], ["Si", 0.125, 0.625, 0.3102], ["Si", 0.375, 0.875, 0.3102], ["Si", 0.625, 0.125, 0.3102], ["Si", 0.875, 0.375, 0.3102], ["Si", 0.625, 0.625, 0.3102], ["Si", 0.875, 0.875, 0.3102], ["Si", 0.0, 0.0, 0.2659], ["Si", 0.25, 0.25, 0.2659], ["Si", 0.0, 0.5, 0.2659], ["Si", 0.25, 0.75, 0.2659], ["Si", 0.5, 0.0, 0.2659], ["Si", 0.75, 0.25, 0.2659], ["Si", 0.5, 0.5, 0.2659], ["Si", 0.75, 0.75, 0.2659], ["Si", 0.125, 0.375, 0.2216], ["Si", 0.375, 0.125, 0.2216], ["Si", 0.125, 0.875, 0.2216], ["Si", 0.375, 0.625, 0.2216], ["Si", 0.625, 0.375, 0.2216], ["Si", 0.875, 0.125, 0.2216], ["Si", 0.625, 0.875, 0.2216], ["Si", 0.875, 0.625, 0.2216], ["Si", 0.0, 0.25, 0.1773], ["Si", 0.25, 0.0, 0.1773], ["Si", 0.0, 0.75, 0.1773], ["Si", 0.25, 0.5, 0.1773], ["Si", 0.5, 0.25, 0.1773], ["Si", 0.75, 0.0, 0.1773], ["Si", 0.5, 0.75, 0.1773], ["Si", 0.75, 0.5, 0.1773], ["Si", 0.125, 0.125, 0.133], ["Si", 0.375, 0.375, 0.133], ["Si", 0.125, 0.625, 0.133], ["Si", 0.375, 0.875, 0.133], ["Si", 0.625, 0.125, 0.133], ["Si", 0.875, 0.375, 0.133], ["Si", 0.625, 0.625, 0.133], ["Si", 0.875, 0.875, 0.133], ["Si", 0.996, 0.0063, 0.0856], ["Si", 0.249, 0.2502, 0.0876], ["Si", 0.9985, 0.5015, 0.0942], ["Si", 0.2512, 0.751, 0.0885], ["Si", 0.4973, 0.0, 0.0878], ["Si", 0.7455, 0.2521, 0.0873], ["Si", 0.498, 0.4994, 0.0863], ["Si", 0.746, 0.755, 0.0886], ["Si", 0.1199, 0.3876, 0.0492], ["Si", 0.3578, 0.1096, 0.0447], ["Si", 0.1339, 0.8837, 0.0443], ["Si", 0.3704, 0.6237, 0.0419], ["Si", 0.6228, 0.3756, 0.0401], ["Si", 0.8639, 0.1325, 0.0391], ["Si", 0.6234, 0.8776, 0.0419], ["Si", 0.8771, 0.6215, 0.0515], ["Si", 0.9855, 0.2849, 0.0041], ["Si", 0.2778, 0.9691, 0.9923], ["Si", 0.0088, 0.74, 0.0114], ["Si", 0.2082, 0.5311, 0.0014], ["Si", 0.5267, 0.2742, 0.9791], ["Si", 0.6997, 0.0388, 0.9964], ["Si", 0.4868, 0.7588, 0.9992], ["Si", 0.7814, 0.4879, 0.0035], ["O", 0.1051, 0.812, 0.7773], ["O", 0.0259, 0.7476, 0.5459], ["O", 0.0852, 0.2878, 0.5709], ["O", 0.6249, 0.0901, 0.8657], ["O", 0.2, 0.2339, 0.4891], ["O", 0.1102, 0.0998, 0.7397], ["O", 0.9931, 0.7546, 0.8993], ["O", 0.8943, 0.3935, 0.9757], ["O", 0.0398, 0.9791, 0.5883], ["O", 0.8096, 0.8407, 0.6149], ["O", 0.8189, 0.8841, 0.8615], ["Hf", 0.1419, 0.9156, 0.5437], ["Hf", 0.2912, 0.2307, 0.8391], ["O", 0.5862, 0.5924, 0.6695], ["O", 0.8969, 0.7005, 0.8006], ["Hf", 0.1973, 0.6988, 0.6345], ["O", 0.5256, 0.4249, 0.6029], ["Al", 0.8987, 0.3944, 0.9116], ["O", 0.711, 0.5516, 0.5682], ["Hf", 0.5329, 0.2476, 0.6275], ["O", 0.7432, 0.9882, 0.9496], ["O", 0.2644, 0.8192, 0.5862], ["O", 0.1928, 0.8661, 0.8504], ["O", 0.9137, 0.81, 0.9804], ["O", 0.8985, 0.0818, 0.6548], ["Hf", 0.8843, 0.8974, 0.9252], ["O", 0.8029, 0.2733, 0.5932], ["Al", 0.9083, 0.6618, 0.6714], ["O", 0.1892, 0.38, 0.7111], ["O", 0.3029, 0.3535, 0.5676], ["O", 0.3367, 0.2, 0.7757], ["O", 0.5406, 0.7354, 0.7306], ["Al", 0.2883, 0.9307, 0.8898], ["Al", 0.4413, 0.7053, 0.9021], ["O", 0.1, 0.2702, 0.8114], ["O", 0.3755, 0.8838, 0.4569], ["O", 0.3557, 0.0612, 0.8581], ["O", 0.5078, 0.0427, 0.4986], ["O", 0.7278, 0.5279, 0.7454], ["O", 0.9832, 0.4997, 0.5712], ["Hf", 0.6394, 0.2808, 0.8683], ["Al", 0.6652, 0.5065, 0.6241], ["O", 0.9701, 0.3502, 0.6485], ["O", 0.2887, 0.071, 0.5512], ["O", 0.9882, 0.5585, 0.7077], ["O", 0.0916, 0.2342, 0.9684], ["O", 0.3856, 0.6344, 0.6165], ["O", 0.5888, 0.1382, 0.9838], ["O", 0.1911, 0.5598, 0.773], ["Al", 0.4892, 0.8646, 0.7589], ["O", 0.4331, 0.0934, 0.6249], ["Al", 0.2434, 0.7466, 0.8097], ["Al", 0.6971, 0.8889, 0.5729], ["O", 0.429, 0.2834, 0.6864], ["O", 0.5699, 0.9423, 0.8028], ["O", 0.5227, 0.7014, 0.9522], ["Al", 0.2378, 0.3023, 0.9473], ["O", 0.0097, 0.7038, 0.6304], ["O", 0.3083, 0.6268, 0.6935], ["Al", 0.4486, 0.6795, 0.6723], ["O", 0.225, 0.5681, 0.5509], ["Hf", 0.7596, 0.0183, 0.8232], ["Al", 0.4595, 0.0555, 0.554], ["Hf", 0.1222, 0.6292, 0.9099], ["O", 0.2917, 0.0393, 0.6942], ["O", 0.211, 0.7634, 0.4929], ["Hf", 0.9818, 0.1645, 0.7787], ["Al", 0.5394, 0.3838, 0.7125], ["Al", 0.5002, 0.9883, 0.8532], ["O", 0.8185, 0.7202, 0.7143], ["O", 0.1273, 0.6481, 0.8427], ["O", 0.0528, 0.9866, 0.4926], ["O", 0.9555, 0.0161, 0.814], ["O", 0.4604, 0.2983, 0.8555], ["Al", 0.2217, 0.2221, 0.5444], ["Al", 0.8894, 0.6039, 0.7556], ["Hf", 0.4117, 0.5137, 0.5607], ["Al", 0.8949, 0.9823, 0.6101], ["O", 0.2501, 0.9926, 0.9412], ["O", 0.8109, 0.5764, 0.6384], ["Al", 0.4279, 0.7869, 0.5888], ["O", 0.2846, 0.7005, 0.9142], ["O", 0.8691, 0.8545, 0.4596], ["Hf", 0.2738, 0.2099, 0.7185], ["Al", 0.4205, 0.9834, 0.6654], ["O", 0.6156, 0.2765, 0.7475], ["Al", 0.6706, 0.6541, 0.7147], ["O", 0.6586, 0.1403, 0.6656], ["O", 0.0242, 0.475, 0.888], ["O", 0.3857, 0.8674, 0.9919], ["O", 0.5335, 0.9148, 0.5753], ["O", 0.7854, 0.2167, 0.8197], ["O", 0.7525, 0.4291, 0.8908], ["Al", 0.0474, 0.1649, 0.9154], ["Hf", 0.7624, 0.3698, 0.7786], ["O", 0.055, 0.55, 0.4796], ["Hf", 0.4451, 0.4932, 0.8249], ["O", 0.5187, 0.5622, 0.885], ["O", 0.7402, 0.7635, 0.5421], ["O", 0.2754, 0.4229, 0.839], ["O", 0.1615, 0.5046, 0.6338], ["Al", 0.2851, 0.5121, 0.7315], ["O", 0.5207, 0.5047, 0.5037], ["O", 0.6587, 0.3708, 0.6665], ["O", 0.4464, 0.8641, 0.8848], ["O", 0.9155, 0.2413, 0.9019], ["O", 0.5094, 0.9809, 0.7168], ["O", 0.3305, 0.8531, 0.7681], ["Hf", 0.6392, 0.1026, 0.7276], ["Al", 0.7279, 0.1775, 0.5513], ["Hf", 0.8288, 0.2385, 0.6651], ["O", 0.219, 0.4643, 0.9523], ["O", 0.7776, 0.0314, 0.5695], ["O", 0.0136, 0.0124, 0.9162], ["O", 0.4931, 0.6875, 0.5487], ["O", 0.8877, 0.3828, 0.4597], ["O", 0.5702, 0.181, 0.567], ["O", 0.4395, 0.8305, 0.6497], ["Al", 0.6318, 0.5038, 0.9219], ["O", 0.3834, 0.6634, 0.824], ["Al", 0.9438, 0.3515, 0.5882], ["O", 0.7713, 0.0234, 0.758], ["Hf", 0.8748, 0.6682, 0.5791], ["O", 0.1647, 0.8205, 0.681], ["Hf", 0.9967, 0.8165, 0.833], ["Al", 0.0722, 0.447, 0.6769], ["Hf", 0.1831, 0.9163, 0.7322], ["Hf", 0.0965, 0.4726, 0.8194], ["O", 0.6875, 0.6613, 0.4702], ["O", 0.7537, 0.2224, 0.4991], ["Al", 0.1206, 0.6469, 0.5157], ["O", 0.1016, 0.6384, 0.9828], ["O", 0.3793, 0.2687, 0.9704], ["O", 0.4362, 0.4645, 0.7508], ["O", 0.1934, 0.2291, 0.8975], ["Al", 0.1533, 0.4434, 0.5788], ["O", 0.5837, 0.3422, 0.9342], ["O", 0.9273, 0.4582, 0.7882], ["O", 0.8631, 0.2536, 0.7325], ["O", 0.3709, 0.3767, 0.4597], ["O", 0.7225, 0.561, 0.9631], ["Al", 0.6368, 0.639, 0.5239], ["O", 0.6273, 0.4163, 0.8201]]}, "structure_after_r2scan": {"lattice_angstrom": [[10.88, 0.0, 0.0], [0.0, 10.88, 0.0], [0.0, 0.0, 30.686]], "sites_fractional": [["Si", 0.9789, 0.9586, 0.4448], ["Si", 0.2652, 0.2778, 0.4419], ["Si", 0.9852, 0.4858, 0.4368], ["Si", 0.2728, 0.7839, 0.4413], ["Si", 0.4797, 0.9932, 0.4477], ["Si", 0.7873, 0.2746, 0.4475], ["Si", 0.4832, 0.4752, 0.4484], ["Si", 0.7653, 0.759, 0.4368], ["Si", 0.1268, 0.3765, 0.3957], ["Si", 0.3751, 0.1304, 0.4011], ["Si", 0.1243, 0.8741, 0.3965], ["Si", 0.3805, 0.6259, 0.404], ["Si", 0.631, 0.3727, 0.4042], ["Si", 0.8817, 0.1216, 0.404], ["Si", 0.6244, 0.886, 0.4015], ["Si", 0.8765, 0.6251, 0.3938], ["Si", 0.0006, 0.2455, 0.355], ["Si", 0.2513, 0.0048, 0.3549], ["Si", 0.003, 0.7492, 0.3521], ["Si", 0.2544, 0.5059, 0.3551], ["Si", 0.5037, 0.2516, 0.3564], ["Si", 0.7518, 0.0051, 0.3561], ["Si", 0.5026, 0.753, 0.3568], ["Si", 0.7459, 0.4975, 0.3544], ["Si", 0.125, 0.125, 0.3102], ["Si", 0.375, 0.375, 0.3102], ["Si", 0.125, 0.625, 0.3102], ["Si", 0.375, 0.875, 0.3102], ["Si", 0.625, 0.125, 0.3102], ["Si", 0.875, 0.375, 0.3102], ["Si", 0.625, 0.625, 0.3102], ["Si", 0.875, 0.875, 0.3102], ["Si", 0.0, 0.0, 0.2659], ["Si", 0.25, 0.25, 0.2659], ["Si", 0.0, 0.5, 0.2659], ["Si", 0.25, 0.75, 0.2659], ["Si", 0.5, 0.0, 0.2659], ["Si", 0.75, 0.25, 0.2659], ["Si", 0.5, 0.5, 0.2659], ["Si", 0.75, 0.75, 0.2659], ["Si", 0.125, 0.375, 0.2216], ["Si", 0.375, 0.125, 0.2216], ["Si", 0.125, 0.875, 0.2216], ["Si", 0.375, 0.625, 0.2216], ["Si", 0.625, 0.375, 0.2216], ["Si", 0.875, 0.125, 0.2216], ["Si", 0.625, 0.875, 0.2216], ["Si", 0.875, 0.625, 0.2216], ["Si", 0.0, 0.25, 0.1773], ["Si", 0.25, 0.0, 0.1773], ["Si", 0.0, 0.75, 0.1773], ["Si", 0.25, 0.5, 0.1773], ["Si", 0.5, 0.25, 0.1773], ["Si", 0.75, 0.0, 0.1773], ["Si", 0.5, 0.75, 0.1773], ["Si", 0.75, 0.5, 0.1773], ["Si", 0.125, 0.125, 0.133], ["Si", 0.375, 0.375, 0.133], ["Si", 0.125, 0.625, 0.133], ["Si", 0.375, 0.875, 0.133], ["Si", 0.625, 0.125, 0.133], ["Si", 0.875, 0.375, 0.133], ["Si", 0.625, 0.625, 0.133], ["Si", 0.875, 0.875, 0.133], ["Si", 0.9981, 0.004, 0.0853], ["Si", 0.2499, 0.2479, 0.088], ["Si", 0.999, 0.5006, 0.0931], ["Si", 0.2517, 0.7499, 0.0883], ["Si", 0.4997, 0.9964, 0.0886], ["Si", 0.7474, 0.2521, 0.0865], ["Si", 0.5008, 0.4977, 0.0859], ["Si", 0.7495, 0.751, 0.0881], ["Si", 0.1218, 0.3846, 0.0482], ["Si", 0.3692, 0.1159, 0.0439], ["Si", 0.1337, 0.8799, 0.0429], ["Si", 0.3717, 0.622, 0.0415], ["Si", 0.6233, 0.3728, 0.0381], ["Si", 0.867, 0.1294, 0.0381], ["Si", 0.628, 0.8763, 0.0423], ["Si", 0.876, 0.6159, 0.0484], ["Si", 0.9888, 0.2816, 0.0023], ["Si", 0.2811, 0.9695, 0.9929], ["Si", 0.0126, 0.734, 0.0098], ["Si", 0.211, 0.5271, 0.9997], ["Si", 0.4945, 0.2302, 0.9988], ["Si", 0.7067, 0.032, 0.9948], ["Si", 0.489, 0.7611, 0.0004], ["Si", 0.7819, 0.4823, 0.9984], ["O", 0.1187, 0.8088, 0.7758], ["O", 0.027, 0.7483, 0.5426], ["O", 0.0873, 0.2903, 0.5667], ["O", 0.634, 0.086, 0.8618], ["O", 0.2001, 0.2348, 0.4862], ["O", 0.1096, 0.0995, 0.7355], ["O", 0.0029, 0.7492, 0.8957], ["O", 0.8977, 0.3871, 0.973], ["O", 0.0407, 0.9808, 0.5841], ["O", 0.8116, 0.8426, 0.6109], ["O", 0.828, 0.877, 0.8576], ["Hf", 0.1445, 0.9177, 0.54], ["Hf", 0.2971, 0.2307, 0.8365], ["O", 0.5956, 0.606, 0.6625], ["O", 0.9127, 0.6909, 0.7964], ["Hf", 0.2011, 0.7011, 0.6324], ["O", 0.53, 0.4262, 0.599], ["Al", 0.9072, 0.3913, 0.907], ["O", 0.7141, 0.5535, 0.5645], ["Hf", 0.5329, 0.2491, 0.6242], ["O", 0.7535, 0.9814, 0.9481], ["O", 0.2652, 0.8178, 0.5831], ["O", 0.2037, 0.8663, 0.8499], ["O", 0.9244, 0.8036, 0.9762], ["O", 0.8987, 0.084, 0.6506], ["Hf", 0.8921, 0.8912, 0.9219], ["O", 0.804, 0.277, 0.5886], ["Al", 0.9129, 0.6596, 0.6678], ["O", 0.1971, 0.3761, 0.7036], ["O", 0.3063, 0.3525, 0.5651], ["O", 0.3337, 0.1999, 0.7725], ["O", 0.5437, 0.7352, 0.7262], ["Al", 0.2963, 0.9354, 0.8895], ["Al", 0.4551, 0.7073, 0.9047], ["O", 0.1035, 0.2667, 0.8086], ["O", 0.377, 0.8845, 0.454], ["O", 0.3644, 0.0606, 0.8563], ["O", 0.5094, 0.0414, 0.4965], ["O", 0.7323, 0.524, 0.7412], ["O", 0.9864, 0.5019, 0.5665], ["Hf", 0.6427, 0.2786, 0.8672], ["Al", 0.6676, 0.5093, 0.6205], ["O", 0.9745, 0.3505, 0.6433], ["O", 0.2892, 0.0707, 0.5478], ["O", 0.992, 0.5539, 0.7027], ["O", 0.0934, 0.2311, 0.9657], ["O", 0.3875, 0.6346, 0.6132], ["O", 0.5969, 0.1293, 0.9809], ["O", 0.1815, 0.5393, 0.7662], ["Al", 0.4965, 0.8653, 0.7558], ["O", 0.4346, 0.0917, 0.6204], ["Al", 0.2557, 0.7558, 0.8085], ["Al", 0.6985, 0.8905, 0.5695], ["O", 0.4304, 0.2739, 0.6829], ["O", 0.5763, 0.9336, 0.8012], ["O", 0.5338, 0.7062, 0.9541], ["Al", 0.2424, 0.2985, 0.9451], ["O", 0.0128, 0.7067, 0.6272], ["O", 0.3128, 0.6261, 0.6904], ["Al", 0.4537, 0.6817, 0.67], ["O", 0.2291, 0.5661, 0.5454], ["Hf", 0.7668, 0.0119, 0.8198], ["Al", 0.4608, 0.0563, 0.5522], ["Hf", 0.1333, 0.6239, 0.907], ["O", 0.2983, 0.0357, 0.692], ["O", 0.2116, 0.7663, 0.4903], ["Hf", 0.9817, 0.1636, 0.7771], ["Al", 0.5383, 0.37, 0.7108], ["Al", 0.5079, 0.9851, 0.8512], ["O", 0.8246, 0.716, 0.7111], ["O", 0.1415, 0.6456, 0.8395], ["O", 0.0538, 0.9883, 0.4897], ["O", 0.9646, 0.0093, 0.8094], ["O", 0.4645, 0.296, 0.849], ["Al", 0.2235, 0.2224, 0.5413], ["Al", 0.8956, 0.5951, 0.7513], ["Hf", 0.4142, 0.5153, 0.5574], ["Al", 0.8959, 0.9842, 0.606], ["O", 0.255, 0.9952, 0.941], ["O", 0.8171, 0.5742, 0.6341], ["Al", 0.4295, 0.7866, 0.5861], ["O", 0.2978, 0.688, 0.9115], ["O", 0.8708, 0.8561, 0.4568], ["Hf", 0.2715, 0.2054, 0.7155], ["Al", 0.4262, 0.9849, 0.6625], ["O", 0.6176, 0.2653, 0.745], ["Al", 0.6755, 0.6526, 0.7108], ["O", 0.6627, 0.142, 0.6593], ["O", 0.0352, 0.4718, 0.8853], ["O", 0.3896, 0.8682, 0.9889], ["O", 0.5351, 0.9141, 0.5725], ["O", 0.8018, 0.2077, 0.8129], ["O", 0.7722, 0.4332, 0.8805], ["Al", 0.0525, 0.161, 0.9128], ["Hf", 0.7637, 0.3659, 0.7758], ["O", 0.0549, 0.554, 0.4759], ["Hf", 0.4519, 0.4932, 0.8226], ["O", 0.5315, 0.5745, 0.8802], ["O", 0.7423, 0.7656, 0.5386], ["O", 0.2803, 0.4231, 0.8356], ["O", 0.1643, 0.5083, 0.6289], ["Al", 0.2893, 0.5078, 0.7275], ["O", 0.5215, 0.5067, 0.5004], ["O", 0.6561, 0.3731, 0.6644], ["O", 0.452, 0.8626, 0.8837], ["O", 0.9215, 0.2374, 0.8981], ["O", 0.5206, 0.9817, 0.7129], ["O", 0.3379, 0.863, 0.765], ["Hf", 0.656, 0.0983, 0.7218], ["Al", 0.7273, 0.18, 0.5476], ["Hf", 0.832, 0.2421, 0.6601], ["O", 0.2223, 0.4607, 0.9507], ["O", 0.778, 0.0335, 0.5657], ["O", 0.0187, 0.0078, 0.9111], ["O", 0.4963, 0.6883, 0.546], ["O", 0.8869, 0.3855, 0.4567], ["O", 0.5705, 0.1831, 0.5636], ["O", 0.4389, 0.8315, 0.6467], ["Al", 0.649, 0.4988, 0.9129], ["O", 0.3874, 0.6584, 0.8126], ["Al", 0.9456, 0.3541, 0.5833], ["O", 0.7769, 0.0101, 0.7547], ["Hf", 0.8774, 0.6705, 0.5755], ["O", 0.1652, 0.821, 0.6793], ["Hf", 0.0057, 0.8089, 0.8303], ["Al", 0.078, 0.4451, 0.6718], ["Hf", 0.1857, 0.9183, 0.73], ["Hf", 0.1001, 0.4694, 0.8162], ["O", 0.6889, 0.6634, 0.4673], ["O", 0.752, 0.224, 0.4954], ["Al", 0.1218, 0.6483, 0.5125], ["O", 0.1081, 0.6361, 0.9809], ["O", 0.3878, 0.2698, 0.9638], ["O", 0.4398, 0.4589, 0.746], ["O", 0.1975, 0.2273, 0.8948], ["Al", 0.1565, 0.4448, 0.5744], ["O", 0.5961, 0.3475, 0.922], ["O", 0.9307, 0.4488, 0.7831], ["O", 0.8581, 0.2444, 0.7269], ["O", 0.3709, 0.3778, 0.4573], ["O", 0.7364, 0.5554, 0.9556], ["Al", 0.6388, 0.6405, 0.5206], ["O", 0.6302, 0.4148, 0.8159]]}, "definitions": "The barrier for holes is the channel's valence edge less the insulator's, and that for electrons is the insulator's conduction edge less the channel's. By our own rule, the glass's valence edge passes over one filled level for every 20 anions, which in oxides usually puts it 0.2 to 0.7 eV under the highest, and with nitrogen can put it further. Its conduction edge passes over up to as many empty levels that are spread over fewer than ten atoms.", "run_times": ["r²SCAN and HSE06 on the channel's crystal in our DFT code (8 atoms): 26 s on 16 vCPUs (Intel Xeon).", "melt, quench and vibrations of the glass with PET-MAD, 6 runs (108 atoms): 1,012 to 2,528 s each on 4 vCPUs (AMD EPYC, Intel Xeon).", "r²SCAN relaxation of the glass in our DFT code, 6 runs (108 atoms): 90 to 277 s each on 16 vCPUs (AMD EPYC, Intel Xeon).", "levels of the glass in our DFT code, once with HSE06 and twice with dielectric-dependent PBE0, 6 runs (108 atoms): 257 to 540 s each on 16 vCPUs (AMD EPYC, Intel Xeon).", "melt and quench of the insulator on the channel with PET-MAD, 10 runs (231 atoms): 638 to 1,992 s each on 16 vCPUs (AMD EPYC, Intel Xeon).", "r²SCAN relaxation of the stack in our DFT code, 10 runs (231 atoms): 104 to 374 s each on 16 vCPUs (AMD EPYC, Intel Xeon)."]}